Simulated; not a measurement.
{"formula": "NbS3", "space_group": "P2_1/m", "property": "lattice thermal conductivity", "of": {"temperature_K": 300}, "method": {"name": "the phonons' Boltzmann equation with three-phonon, four-phonon and isotope scattering but none by electrons, and wave-like tunnelling between branches, on forces from r²SCAN+rVV10", "program": "The DFT code, phono3py 4.13 and FourPhonon 1.3, with our own scripts for the force constants", "known_error": "In our test on six metals, against the lattice's part in published calculations that have the electrons' scattering, three came within 15% and three were about 2 to 4 times too high, and four carbides and nitrides that we checked for their high values were 4 to 9 times too high."}, "notes": ["The conductivity is a mean over directions, for the perfect lattice as it is at 0 K, whether or not that survives to this temperature.", "The force constants were fitted to the forces in 70 randomly displaced supercells, without the long-range forces of Born charges, which need a gap.", "Across weak bonds the value is the least sure: in three layered crystals, other random supercells moved it by 11 to 24%, and the ratio of the best direction to the worst by up to 37%.", "The strongest bonds set the cubic forces' share, which says little of a loosely held atom.", "The carriers' medians are weighted by the heat that each mode carries, and that of the free path needn't be the product of the other two. These medians follow whichever modes still carry the heat, so more scattering can raise them.", "The carriers' speed along a direction is only its part that way, and the figures that name no direction are of the mean.", "Branches are counted from the lowest at each wavevector.", "The phonons' mesh has 255 wavevectors, and a listed mode's share of the heat is that of all its equivalent wavevectors together. The modes nearest Γ also stand for the longer waves that the mesh misses, so their shares, and those of the lowest frequencies, depend on the mesh.", "Tunnelling between branches is in the conductivity, and is left out of the shares of the heat and of the medians. Tunnelling isn't calculated again for any figure in grains, with one isotope or without four-phonon scattering.", "The grains' walls are taken to scatter every phonon.", "The heat capacity and the diffusivity too are the vibrations' alone.", "The supercells' electrons are smeared by 0.2 eV, which weakens any anomaly that comes from the Fermi surface.", "Wavevectors q are in the reciprocal axes of the conventional cell."], "structure": {"cell": {"a": 9.587, "b": 3.356, "c": 14.761, "beta": 107.66}, "sites": [["Nb", "2e", 0.0242, 0.25, 0.3814], ["Nb", "2e", 0.3384, 0.25, 0.0405], ["Nb", "2e", 0.3947, 0.25, 0.7036], ["S", "2e", 0.1274, 0.25, 0.5645], ["S", "2e", 0.4039, 0.25, 0.2236], ["S", "2e", 0.461, 0.25, 0.9053], ["S", "2e", 0.5836, 0.25, 0.4143], ["S", "2e", 0.7715, 0.25, 0.2527], ["S", "2e", 0.7719, 0.25, 0.6015], ["S", "2e", 0.8273, 0.25, 0.0691], ["S", "2e", 0.8405, 0.25, 0.9321], ["S", "2e", 0.932, 0.25, 0.7342]], "relaxed_in": "r²SCAN+rVV10", "starting_structure": "a calculated one from the Materials Project"}, "values": {"conductivity_W_per_m_K": 7.8, "conductivity_by_axis_W_per_m_K": {"a": 1.8, "b": 18, "c": 3.2}, "principal_conductivities_W_per_m_K": [1.5, 4.3, 18], "isotopically_pure_conductivity_W_per_m_K": 7.9, "conductivity_in_100_nm_grains_W_per_m_K": 4.8, "lattice_thermal_diffusivity_mm2_per_s": 4.1, "isochoric_heat_capacity_MJ_per_m3_K": 1.91, "heat_carriers": {"median_free_path_nm": 51, "median_speed_km_per_s": 2.6, "median_lifetime_ps": 17, "percent_of_heat_capacity_that_carries_half_the_heat": 1.4}, "heat_carriers_along_the_best_direction": {"median_speed_km_per_s": 2.5, "median_lifetime_ps": 10, "percent_of_heat_capacity_that_carries_half_the_heat": 2.0}, "heat_carriers_along_the_worst_direction": {"median_speed_km_per_s": 1.7, "median_lifetime_ps": 54, "percent_of_heat_capacity_that_carries_half_the_heat": 0.1}, "frequency_below_which_heat_is_carried_cm-1": {"50%": 56, "90%": 168}, "percent_of_heat_by_frequency_cm-1": {"0 to 50": 45, "50 to 100": 26, "100 to 150": 17, "150 to 200": 5, "200 to 250": 2, "250 to 300": 4, "over 300": 2}, "percent_of_heat_by_branch": {"1": 19, "2": 20, "3": 19, "4": 6, "5": 6, "6": 4, "7 to 72": 26}, "modes_that_carry_the_most_heat": [{"branch": 3, "at": "q = (1/5, 1/17, −1/3)", "equivalent_wavevectors": 4, "frequency_cm-1": 43, "speed_km_per_s": 5.0, "lifetime_ps": 47, "percent_of_heat": 3.7}, {"branch": 3, "at": "q = (0, 1/17, 0)", "equivalent_wavevectors": 2, "frequency_cm-1": 38, "speed_km_per_s": 6.2, "lifetime_ps": 61, "percent_of_heat": 3.2}, {"branch": 2, "at": "q = (0, 0, 1/3)", "equivalent_wavevectors": 2, "frequency_cm-1": 23, "speed_km_per_s": 3.0, "lifetime_ps": 140, "percent_of_heat": 2.7}, {"branch": 3, "at": "q = (1/5, 1/17, 0)", "equivalent_wavevectors": 4, "frequency_cm-1": 45, "speed_km_per_s": 4.7, "lifetime_ps": 40, "percent_of_heat": 2.6}, {"branch": 2, "at": "q = (0, 1/17, 0)", "equivalent_wavevectors": 2, "frequency_cm-1": 18, "speed_km_per_s": 3.2, "lifetime_ps": 130, "percent_of_heat": 1.9}, {"branch": 2, "at": "q = (1/5, 0, 0)", "equivalent_wavevectors": 2, "frequency_cm-1": 19, "speed_km_per_s": 2.9, "lifetime_ps": 100, "percent_of_heat": 1.5}, {"branch": 1, "at": "q = (0, 1/17, 1/3)", "equivalent_wavevectors": 4, "frequency_cm-1": 24, "speed_km_per_s": 2.7, "lifetime_ps": 63, "percent_of_heat": 1.5}, {"branch": 1, "at": "q = (0, 1/17, 0)", "equivalent_wavevectors": 2, "frequency_cm-1": 14, "speed_km_per_s": 2.8, "lifetime_ps": 130, "percent_of_heat": 1.4}], "heat_capacity_weighted_anharmonic_linewidth_percent_of_frequency": 0.84, "cubic_forces_at_classical_thermal_displacements_percent_of_harmonic": 14, "four_phonon_percent_of_heat_carrying_phonons_scattering": 4, "tunnelling_percent_of_conductivity": 3}, "ground_state": {"method": "r²SCAN+rVV10", "program": "dft", "energy_above_hull_meV_per_atom": 0, "magnetic_order": "none"}, "notes_on_the_results": {"notes": ["The direction of the lowest principal value lies 20° from a.", "In r²SCAN+rVV10 the crystal has no gap, or one of under 0.1 eV. Heat that electrons carry, which is most of a good metal's, is left out, and so is their scattering of phonons. In our test, InAs, InSb and black phosphorus, whose calculated gaps are under 0.1 eV, came within 13% of their measured conductivities. Cu, TiC and θ-TaN came within 15% of the lattice's part in published calculations that have that scattering, but W was 4 times as high. Al was about 2 to 3.5 times as high as published even without it. TiN, HfN, TaC and NbC, which were checked for their high values, were 4 to 9 times as high as published lattice parts.", "The conductivity would be 4% higher without four-phonon scattering, and 3% lower in the relaxation-time approximation.", "Our own correction for the longest sound waves, which phono3py's mesh samples poorly, gives 12% of the conductivity.", "A separate calculation of its harmonic spectrum, by frozen waves, found no imaginary mode at its own wavevectors."]}, "run_times": {"this_property": ["Drawing of randomly displaced supercells: 2 s on 4 vCPUs (Intel Xeon).", "r²SCAN+rVV10 single point, 74 runs: from 28 s (72 atoms, 18 k-points) to 2.1 min (120 atoms, 24 k-points) on 16 vCPUs, summing to 69 min.", "phono3py and FourPhonon, phonon Boltzmann transport with three-phonon scattering and randomly sampled four-phonon processes, after a fit of force constants to given forces (24 atoms, 255 three-phonon q-points): 5.7 min on 16 vCPUs (Intel Xeon).", "Together these used 20 vCPU-hours."]}}